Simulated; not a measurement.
{"formula": "BaZn2", "space_group": "C2/c", "property": "Bader charges", "method": {"name": "r²SCAN, with Bader's analysis of the density", "program": "our DFT code", "known_error": "In our tests on over 100 crystals, our DFT code's and VASP's mean charges of an element differed by 0.01 e in the median, and by about 0.3 e at most, in perchlorates, where our DFT code's match a calculation with all the electrons."}, "notes": ["A Bader charge is not an oxidation state: in a salt it's usually smaller, and in an alloy it also counts how the atoms share the space.", "Our own script averages the atoms' charges, and gives any maximum of the density on a bond between two like atoms of a non-metal or metalloid to those atoms.", "Electrons between the atoms, as in an electride, count as an atom's unless the density has a maximum there."], "values": {"mean_charges_e": {"Ba": 1.09, "Zn": -0.55}, "mean_basin_volumes_Å3": {"Ba": 28.3, "Zn": 24.5}}, "structure": {"cell": {"a": 9.52, "b": 7.549, "c": 5.049, "beta": 121.59}, "sites": [["Ba", "4e", 0, 0.1859, 0.25], ["Zn", "8f", 0.1665, 0.4046, 0.9159]], "relaxed_in": "r²SCAN", "starting_structure": "a calculated one from the Materials Project"}, "ground_state": {"method": "r²SCAN", "program": "our DFT code", "energy_above_hull_meV_per_atom": 25, "magnetic_order": "none"}, "notes_on_the_results": {"notes": ["The remaining notes are on the crystal's structure and ground state.", "The crystal's structure is within 0.1 Å of space group Imma."]}, "run_times": {"this_property": ["Our DFT code, r²SCAN single point with Bader charges (6 atoms, 594 k-points): 14 s on 4 vCPUs (AMD EPYC)."]}}